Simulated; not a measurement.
{"formula": "NbIr", "space_group": "P4/mmm", "property": "relaxed structure and ground state", "method": {"name": "revPBE", "program": "dft", "in_general": "The crystal is relaxed with density functional theory in a plane-wave PAW code, using revPBE, a GGA functional, with spin. DFT starts from a learned potential's guess (PET-MAD or PET-OMat) where that lies near the starting structure, and from the starting structure too where the guess goes far. A few collinear magnetic orders are tried wherever a moment survives, and the relaxation keeps the starting symmetry unless such an order lowers it. All this is at 0 K, for perfectly ordered crystals, without zero-point energy, spin–orbit coupling, a Hubbard U or long-range dispersion forces."}, "structure": {"cell": {"a": 2.882, "c": 3.903}, "sites": [["Nb", "1a", 0, 0, 0], ["Ir", "1d", 0.5, 0.5, 0.5]], "relaxed_in": "revPBE", "starting_structure": "a measured one from the Crystallography Open Database", "before_relaxation": {"space_group": "P4/mmm", "cell": {"a": 2.848, "c": 3.863}, "sites": [["Nb", "1a", 0, 0, 0], ["Ir", "1d", 0.5, 0.5, 0.5]]}}, "values": {"volume_Å3_per_atom": 16.21, "density_g_per_cm3": 14.6, "formation_energy_eV_per_atom": -0.535, "band_gap_eV": 0.0, "magnetic_order": "none"}, "measured": ["Measured at an unlisted temperature: a = 2.848 Å and c = 3.863 Å (Giessen and Grant, Acta Crystallographica, 1964; COD 2310164). The relaxed volume is 3.5% larger."], "notes_on_the_results": {"notes": ["Relaxed NbIr: space group P4/mmm, 2 atoms in the primitive cell, 16.21 Å³ per atom, 14.60 g/cm³", "Neighbours: Nb has 8 Ir at 2.82 Å and 4 Nb at 2.88 Å [cuboctahedron]. Ir has 8 Nb at 2.82 Å and 4 Ir at 2.88 Å [cuboctahedron].", "Formation energy: −0.535 eV per atom, from bcc Nb (space group Im-3m) and fcc Ir (space group Fm-3m).", "Magnetism: no moments. No lower state came from starting with parallel or opposed spins.", "Band gap (revPBE): none, so it is a metal. The density of states at the Fermi level, averaged over about 0.1 eV, is 0.82 per eV per atom."]}, "run_times": {"this_calculation": ["revPBE single point, 10 runs: from 3 s (2 atoms, 256 k-points, spin-polarised) to 10 s (4 atoms, 864 k-points, spin-polarised, light settings) on 4 vCPUs, summing to 57 s.", "revPBE relaxation, 2 runs (2 atoms): 8 s (2,592 k-points, 5 steps) and 15 s (6,144 k-points, 4 steps) on 4 vCPUs (Intel Xeon).", "revPBE single point with band energies (2 atoms, 1,280 k-points, bands at 531 k-points): 7 s on 4 vCPUs (Intel Xeon).", "Together these used 5.8 vCPU-minutes."]}}